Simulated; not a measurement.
{"material": "amorphous SiO₂/largely crystalline HfO₂ with an oxide layer of 50% Rb and 50% Sr, at 10.9×10¹⁴ cations/cm²", "family": "thinner and thicker dipole layers between amorphous silica and largely crystalline hafnia", "design": {"dopant": "Rb", "codopant": "Sr", "share": 50, "cations": 12}, "added_cations_1e14_per_cm2": {"Rb": 5.44, "Sr": 5.44}, "method": "Learned potentials made this structure. NEP89 quenched the two films, and PET-MAD relaxed them, and then, with every mass set to 25 u, melted the middle of the stack at 5000 K, held it at 3200 K for 4.5 ps, cooled it to 1400 K in 9 ps and then to 100 K, and relaxed it. r²SCAN at 500 eV (PAW, Γ point, dipole correction) then relaxed it for up to 12 steps, towards 0.12 eV/Å. Atoms tagged 0 stayed where the potentials put them, and those tagged 2 moved as one body. The undoped stacks' and crystalline oxides' values were calculated beforehand in the DFT code, with the same PAW files. A threshold shift is the vacuum step of a blank, which is the same stack with a layer of HfO₂, less this stack's. The blank's layer has as many cations as this one. What HSE06 adds to the blank is taken from a blank with eight. No cell was tested for whether bonds still join the silica to the hafnia.", "check_against_measurements": "At this dose the method failed its check. With La, Al and Y, mean shifts from the blank were 0.37 V off, where predicting no shift gives 0.29, though the three came out in the measured order. From the stack with no layer, which wasn't the check's zero, they were 0.20 V off. The measured values were interpolated or scaled from other doses, and the other elements and quantities are unchecked at this one. No measured shift was compared for Rb. Measured with Sr alone, in other stacks: the most negative of five caps of unknown dose (Kirsch et al., Applied Physics Letters, 2008), whose shifts were 0.25 to 0.6 V in size (Sivasubramani et al., VLSI Symposium 2007).", "limits": "There is no silicon channel, gate metal or fixed charge, and the layer was put at the interface by hand. The potentials have no explicit long-range electrostatics. PET-MAD's energies favour large dipoles more than r²SCAN's do, so it probably exaggerates differences between layers. The slab's free faces can set its gap. The melt's height is fixed by an assumed volume for each oxide, which the added thickness mostly repeats.", "note": "This is one small glass. Its step scatters from glass to glass by 0.6 to 1.2 V, depending on the layer, so only the mean of many is a prediction. A state's shares are as the DFT code divides it among the atoms, and another division would give other shares.", "zero_of_the_shifts": "The blank only adds HfO₂ to HfO₂, which should shift nothing, yet its vacuum step lies 0.41 ± 0.05 V from that of the stack with no layer, for an unknown cause. So the zero of these shifts is unsure by about that much, and those from the blank were mostly more negative than the measured ones.", "threshold_shift_of_all_cells_V": {"mean": -2.36, "standard_error": 0.113, "cells": 120, "mean_from_the_stack_with_no_layer": -1.944}, "r2SCAN": {"vacuum_step_hafnia_less_silica_eV": 0.575, "slab_gap_eV": 3.362, "highest_filled_state_shares": {"O": 0.94, "Si": 0.0, "Hf": 0.04, "Rb": 0.0, "Sr": 0.02}, "lowest_empty_state_shares": {"O": 0.68, "Si": 0.21, "Hf": 0.0, "Rb": 0.06, "Sr": 0.05}, "threshold_shift_V": -2.302, "largest_force_left_eV_per_angstrom": 0.051, "dopants": {"Rb": {"effective_coordination_number": 5.1, "oxygen_bond_angstrom": 2.92, "share_of_its_oxygens_on_Si": 0.58, "share_of_its_oxygens_on_Hf": 0.46}, "Sr": {"effective_coordination_number": 5.03, "oxygen_bond_angstrom": 2.502, "share_of_its_oxygens_on_Si": 0.48, "share_of_its_oxygens_on_Hf": 0.52}}, "Si_O_Si_bridges": 43, "oxygens_on_one_Si": 10, "O_O_bonds": 0}, "structure_from_the_learned_potentials": {"cell_angstrom": [10.5, 10.5, 30.0], "elements": "O O O Si O Si Si Si Si O O O Si O O Si O O Si O Si O O Si O Si O Si O Si O O O O O Si O O Si O Si O O O O O O Si O O O O O O O Si O Si Si Si Si O Si O O O O O Si O O O O Hf O Hf Hf O O O O O O O O O Hf Hf O O O Hf O Hf O O O O Hf O Hf O O O Hf O Hf Hf O O O O Hf Hf Hf O Hf Hf O Hf O O O Hf Hf Hf O O O Hf O Hf O O O O O O O O Hf O O O Rb O O Rb Sr Sr Rb O Rb Sr Sr O O O O Sr O Rb Rb O Sr", "tags": "101001111001011111000011000010001111110101010010000100011110101101010100221221221222211121211122222122112111212212211112111122121221112121111222111111111111111111111", "positions_angstrom": [[2.107, 4.818, 10.27], [8.64, 5.703, 7.309], [2.183, 9.773, 8.89], [5.654, 4.928, 6.499], [6.681, 10.021, 8.608], [6.003, 0.991, 8.944], [2.221, 4.264, 11.885], [4.244, 8.045, 10.996], [1.277, 4.556, 8.92], [6.353, 4.644, 7.945], [8.553, 8.902, 7.19], [1.308, 2.836, 11.896], [1.719, 0.686, 8.29], [5.28, 6.883, 14.335], [6.747, 5.233, 12.786], [5.568, 6.729, 16.038], [4.629, 0.635, 9.835], [0.254, 0.389, 11.466], [2.967, 1.622, 5.72], [2.766, 3.223, 5.409], [8.082, 9.222, 8.688], [2.188, 3.916, 7.778], [8.072, 8.124, 9.948], [1.506, 1.403, 11.164], [8.873, 7.211, 5.161], [7.969, 4.474, 8.155], [9.904, 9.843, 5.149], [2.728, 4.519, 6.363], [9.6, 4.616, 11.799], [0.227, 0.651, 5.69], [0.451, 7.987, 6.531], [4.494, 1.259, 5.227], [8.247, 10.13, 11.744], [9.177, 10.336, 9.33], [8.086, 4.452, 9.753], [3.034, 8.438, 9.012], [1.514, 1.652, 9.555], [6.885, 7.943, 12.476], [8.563, 2.838, 5.768], [2.821, 0.703, 11.72], [8.208, 5.837, 5.738], [6.78, 2.038, 9.8], [2.876, 1.287, 7.315], [5.33, 1.348, 12.432], [8.455, 3.114, 7.381], [5.592, 3.574, 5.633], [1.54, 5.422, 12.745], [9.53, 8.482, 5.977], [0.432, 0.506, 7.306], [6.58, 5.996, 5.69], [1.726, 0.815, 5.028], [2.623, 7.86, 10.549], [4.114, 5.325, 6.624], [0.811, 6.047, 8.317], [7.326, 1.817, 5.352], [8.177, 8.464, 11.617], [4.528, 9.357, 11.875], [4.431, 0.497, 11.466], [5.975, 6.61, 12.886], [1.43, 6.865, 7.065], [9.249, 0.532, 10.793], [1.761, 5.754, 5.914], [9.337, 3.705, 10.556], [10.427, 3.796, 9.319], [8.563, 4.352, 5.082], [4.784, 6.716, 11.715], [5.712, 1.647, 7.466], [4.619, 8.315, 9.407], [5.797, 2.002, 5.895], [9.439, 7.784, 12.298], [2.737, 7.598, 7.695], [9.898, 2.016, 5.386], [8.286, 3.126, 23.158], [9.759, 10.126, 24.543], [2.96, 6.839, 19.821], [9.761, 3.126, 24.543], [1.922, 8.375, 23.44], [6.332, 6.861, 20.019], [0.555, 4.874, 24.91], [3.035, 6.625, 23.155], [3.528, 2.31, 17.251], [5.756, 6.627, 22.961], [8.614, 1.377, 24.971], [3.363, 4.876, 24.969], [8.284, 6.629, 23.159], [6.67, 7.847, 16.389], [5.738, 3.251, 20.86], [0.863, 6.51, 20.512], [0.554, 8.376, 24.914], [1.712, 10.382, 19.277], [5.755, 10.126, 22.962], [3.476, 0.036, 20.384], [8.746, 2.643, 18.25], [8.196, 5.849, 20.022], [0.509, 3.125, 22.955], [5.803, 1.375, 24.918], [3.037, 3.126, 23.155], [8.615, 8.378, 24.972], [4.509, 3.124, 24.545], [6.102, 3.31, 18.83], [7.172, 1.377, 23.447], [3.362, 1.376, 24.968], [4.464, 4.779, 20.778], [0.97, 3.247, 16.592], [7.174, 4.877, 23.445], [1.93, 1.173, 21.393], [4.587, 6.794, 20.999], [0.36, 10.225, 20.794], [0.506, 10.124, 22.956], [7.178, 4.668, 21.343], [0.507, 6.626, 22.956], [8.616, 4.878, 24.97], [8.28, 1.261, 19.598], [7.17, 8.377, 23.448], [1.924, 4.874, 23.44], [9.848, 4.739, 20.52], [7.354, 3.754, 17.098], [1.716, 1.646, 17.596], [8.428, 5.38, 18.091], [4.506, 10.125, 24.546], [1.406, 8.458, 21.273], [1.519, 2.89, 19.212], [4.496, 1.726, 20.124], [10.298, 4.834, 17.089], [1.923, 1.376, 23.439], [9.76, 6.626, 24.543], [9.319, 10.04, 19.554], [5.804, 4.875, 24.915], [0.077, 6.214, 15.795], [4.507, 6.624, 24.545], [5.758, 3.125, 22.961], [5.235, 1.557, 18.052], [4.134, 7.078, 16.739], [7.098, 1.657, 21.206], [3.362, 8.376, 24.967], [6.84, 0.393, 18.476], [0.554, 1.377, 24.911], [8.783, 4.026, 15.712], [1.764, 4.856, 21.36], [6.252, 2.206, 16.364], [0.54, 3.21, 20.858], [3.034, 10.126, 23.156], [8.283, 10.127, 23.159], [5.802, 8.376, 24.92], [0.192, 1.672, 14.48], [4.139, 10.28, 18.39], [9.869, 1.579, 20.934], [9.324, 8.405, 17.33], [9.166, 5.72, 13.897], [2.407, 8.528, 17.776], [4.122, 3.557, 14.85], [0.873, 5.939, 18.51], [2.329, 7.266, 14.46], [5.674, 3.834, 10.854], [5.994, 8.708, 18.579], [9.475, 7.308, 20.274], [9.064, 2.145, 10.946], [4.473, 8.86, 20.789], [3.721, 3.893, 12.153], [0.44, 6.695, 10.955], [1.326, 0.047, 16.52], [5.897, 9.902, 14.535], [7.402, 2.539, 13.58], [6.015, 5.183, 16.316], [3.156, 4.675, 18.662]]}, "structure_after_r2SCAN": {"cell_angstrom": [10.5, 10.5, 30.0], "elements": "O O O Si O Si Si Si Si O O O Si O O Si O O Si O Si O O Si O Si O Si O Si O O O O O Si O O Si O Si O O O O O O Si O O O O O O O Si O Si Si Si Si O Si O O O O O Si O O O O Hf O Hf Hf O O O O O O O O O Hf Hf O O O Hf O Hf O O O O Hf O Hf O O O Hf O Hf Hf O O O O Hf Hf Hf O Hf Hf O Hf O O O Hf Hf Hf O O O Hf O Hf O O O O O O O O Hf O O O Rb O O Rb Sr Sr Rb O Rb Sr Sr O O O O Sr O Rb Rb O Sr", "tags": "101001111001011111000011000010001111110101010010000100011110101101010100221221221222211121211122222122112111212212211112111122121221112121111222111111111111111111111", "positions_angstrom": [[2.087, 4.816, 10.252], [8.64, 5.703, 7.309], [2.182, 9.767, 8.87], [5.654, 4.928, 6.499], [6.681, 10.021, 8.608], [6.028, 0.991, 8.935], [2.234, 4.284, 11.869], [4.343, 8.08, 10.933], [1.266, 4.553, 8.911], [6.353, 4.644, 7.945], [8.553, 8.902, 7.19], [1.336, 2.85, 11.89], [1.719, 0.686, 8.29], [5.478, 6.779, 14.197], [6.863, 5.185, 12.541], [6.084, 6.645, 15.8], [4.642, 0.704, 9.813], [0.265, 0.408, 11.423], [2.967, 1.622, 5.72], [2.766, 3.223, 5.409], [8.082, 9.222, 8.688], [2.188, 3.916, 7.778], [8.131, 8.129, 9.924], [1.526, 1.418, 11.162], [8.873, 7.211, 5.161], [7.969, 4.474, 8.155], [9.904, 9.843, 5.149], [2.728, 4.519, 6.363], [9.723, 4.714, 11.685], [0.227, 0.651, 5.69], [0.451, 7.987, 6.531], [4.494, 1.259, 5.227], [8.257, 10.17, 11.697], [9.173, 10.368, 9.298], [8.092, 4.453, 9.742], [3.07, 8.455, 8.99], [1.541, 1.662, 9.546], [6.984, 7.935, 12.386], [8.563, 2.838, 5.768], [2.839, 0.688, 11.698], [8.208, 5.837, 5.738], [6.877, 2.002, 9.762], [2.876, 1.287, 7.315], [5.363, 1.414, 12.373], [8.455, 3.114, 7.381], [5.592, 3.574, 5.633], [1.596, 5.481, 12.703], [9.53, 8.482, 5.977], [0.432, 0.506, 7.306], [6.58, 5.996, 5.69], [1.726, 0.815, 5.028], [2.711, 7.889, 10.532], [4.114, 5.325, 6.624], [0.811, 6.047, 8.317], [7.326, 1.817, 5.352], [8.268, 8.507, 11.583], [4.622, 9.393, 11.811], [4.454, 0.534, 11.446], [6.126, 6.566, 12.726], [1.43, 6.865, 7.065], [9.258, 0.58, 10.757], [1.761, 5.754, 5.914], [9.378, 3.745, 10.515], [10.419, 3.764, 9.236], [8.563, 4.352, 5.082], [4.891, 6.738, 11.606], [5.712, 1.647, 7.466], [4.664, 8.358, 9.331], [5.797, 2.002, 5.895], [9.558, 7.896, 12.262], [2.737, 7.598, 7.695], [9.898, 2.016, 5.386], [8.944, 3.072, 22.843], [10.417, 10.071, 24.227], [3.569, 6.741, 19.583], [10.419, 3.071, 24.227], [2.58, 8.321, 23.124], [6.976, 6.829, 19.74], [1.213, 4.819, 24.595], [3.693, 6.571, 22.84], [4.114, 2.204, 17.002], [6.414, 6.573, 22.646], [9.272, 1.322, 24.656], [4.021, 4.821, 24.654], [8.942, 6.574, 22.844], [7.257, 7.738, 15.954], [6.396, 3.196, 20.574], [1.501, 6.437, 20.249], [1.212, 8.322, 24.598], [2.326, 10.379, 18.955], [6.413, 10.071, 22.646], [4.098, -0.019, 20.093], [9.334, 2.564, 17.941], [8.833, 5.817, 19.732], [1.166, 3.07, 22.639], [6.461, 1.321, 24.603], [3.695, 3.071, 22.839], [9.272, 8.323, 24.656], [5.167, 3.07, 24.23], [6.669, 3.27, 18.529], [7.83, 1.322, 23.131], [4.02, 1.322, 24.653], [5.12, 4.728, 20.519], [1.542, 3.117, 16.272], [7.832, 4.822, 23.13], [2.56, 1.122, 21.074], [5.232, 6.732, 20.734], [0.99, 10.182, 20.49], [1.164, 10.07, 22.64], [7.823, 4.611, 21.03], [1.164, 6.572, 22.641], [9.273, 4.824, 24.655], [8.905, 1.164, 19.286], [7.828, 8.323, 23.133], [2.582, 4.82, 23.124], [10.461, 4.692, 20.248], [7.909, 3.683, 16.841], [2.309, 1.517, 17.306], [9.013, 5.295, 17.813], [5.164, 10.071, 24.23], [2.051, 8.421, 20.935], [2.034, 2.818, 18.869], [5.122, 1.667, 19.855], [10.894, 4.704, 16.872], [2.581, 1.322, 23.123], [10.418, 6.572, 24.227], [9.983, 9.982, 19.206], [6.462, 4.821, 24.6], [0.564, 6.127, 15.609], [5.165, 6.57, 24.23], [6.416, 3.07, 22.645], [5.838, 1.48, 17.796], [4.785, 7.05, 16.693], [7.734, 1.59, 20.887], [4.02, 8.321, 24.652], [7.438, 0.293, 18.184], [1.212, 1.322, 24.595], [9.328, 3.905, 15.447], [2.406, 4.756, 21.033], [6.822, 2.121, 16.093], [1.13, 3.146, 20.559], [3.692, 10.072, 22.84], [8.941, 10.072, 22.843], [6.46, 8.321, 24.605], [0.276, 1.505, 14.515], [4.741, 10.209, 18.103], [10.472, 1.508, 20.637], [9.882, 8.339, 17.028], [9.447, 5.75, 13.888], [2.974, 8.37, 17.659], [4.407, 3.542, 14.686], [1.511, 5.827, 18.232], [2.66, 7.32, 14.334], [5.694, 3.778, 10.82], [6.551, 8.603, 18.233], [10.131, 7.265, 19.933], [9.106, 2.195, 10.938], [5.07, 8.786, 20.468], [3.744, 3.92, 12.081], [0.532, 6.756, 10.943], [1.899, -0.07, 16.211], [6.036, 9.915, 14.469], [7.607, 2.561, 13.453], [6.566, 5.103, 16.008], [3.765, 4.544, 18.493]]}, "run_times": ["melt and quench of 2 cells with the learned potential PET-MAD, 64 runs (165 atoms): 2,137 to 5,387 s each on 4 vCPUs (AMD EPYC, Intel Xeon).", "r²SCAN relaxation, 121 runs (165 atoms): 129 to 1,321 s each on 16 vCPUs (AMD EPYC, Intel Xeon).", "HSE06 single point, 4 runs (165 atoms): 450 to 978 s each on 16 vCPUs (AMD EPYC, Intel Xeon)."]}